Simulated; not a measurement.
{"formula": "ZnAl2S4", "space_group": "Fd-3m", "property": "Seebeck coefficient against doping and temperature", "of": {"carriers": "electrons"}, "method": {"name": "Boltzmann equation at a constant relaxation time, on r²SCAN's bands with spin–orbit coupling", "program": "The DFT code and BoltzTraP2 26.3.1"}, "notes": ["BoltzTraP2 interpolated the bands from 137 k-points that symmetry leaves distinct, and misses further points near the edges by about 1 meV.", "Each mass is that of one parabolic band with as many electrons and the same conductivity or Seebeck coefficient.", "While one sign of carrier conducts, the coefficient depends on how the relaxation time changes with energy, and not on its length. The second set of values has scattering in proportion to the density of states, which in doped crystals missed measurements by more, nearly always falling short, and sometimes had the wrong sign.", "The highest power factor is sought among the dopings of 10¹⁷ to 10²¹ per cm³ that give the coefficient the carriers' own sign, and leave the Fermi level within 0.5 eV of the gap.", "Doping only moves the Fermi level in the static crystal's bands, which is crude at 10²¹ per cm³. Phonon drag and polarons are left out, and whether the crystal can be so doped or so heated isn't calculated.", "The remaining notes are on the crystal's structure and ground state.", "The gap in r²SCAN is typically 20 to 30% too narrow, by our tests."], "caution": "Some of these results are doubtful; see the notes after them.", "structure": {"origin_choice": 2, "cell": {"a": 10.017}, "sites": [["Zn", "8a", 0.125, 0.125, 0.125], ["Al", "16d", 0.5, 0.5, 0.5], ["S", "32e", 0.2593, 0.2593, 0.2593]], "relaxed_in": "r²SCAN", "starting_structure": "a measured one from the Crystallography Open Database"}, "values": {"net_doping_per_cm3": [1e+18, 1e+19, 1e+20, 1e+21], "seebeck_coefficient_microvolt_per_K": {"300 K": [-479, -285, -118, -34], "600 K": [-579, -382, -196, -67], "900 K": [-638, -441, -249, -96]}, "seebeck_coefficient_with_scattering_by_density_of_states_microvolt_per_K": {"300 K": [-404, -220, -80, -20], "600 K": [-514, -319, -143, -40], "900 K": [-575, -378, -191, -59]}, "conductivity_over_relaxation_time_1e18_per_ohm_m_s": {"300 K": [0.063, 0.62, 6.1, 58], "600 K": [0.061, 0.61, 6.1, 58], "900 K": [0.06, 0.6, 6.0, 58]}, "fermi_level_above_the_conduction_band_bottom_eV": {"300 K": [-0.07, -0.01, 0.09, 0.36], "600 K": [-0.21, -0.08, 0.06, 0.35], "900 K": [-0.36, -0.18, 0.01, 0.34]}, "conductivity_mass_in_electron_masses": {"300 K": [0.45, 0.45, 0.46, 0.48], "600 K": [0.46, 0.46, 0.46, 0.48], "900 K": [0.47, 0.47, 0.47, 0.49]}, "seebeck_mass_in_electron_masses": {"300 K": [0.89, 0.91, 0.95, 1.2], "600 K": [0.97, 0.97, 1.0, 1.1], "900 K": [1.0, 1.0, 1.0, 1.1]}, "highest_power_factor_over_relaxation_time_1e10_W_per_m_K2_s": {"300 K": 8.6, "600 K": 28, "900 K": 54}, "doping_at_that_power_factor_per_cm3": {"300 K": 1e+20, "600 K": 4e+20, "900 K": 7e+20}, "seebeck_coefficient_at_that_power_factor_microvolt_per_K": {"300 K": -118, "600 K": -103, "900 K": -115}, "gap_of_these_bands_eV": 2.9}, "ground_state": {"method": "r²SCAN", "program": "dft", "energy_above_hull_meV_per_atom": 0, "magnetic_order": "none"}, "notes_on_the_results": {"notes": ["The bands have a gap of 2.90 eV, against a gap of 2.92 eV without spin–orbit coupling.", "Within 0.3 eV of their bottom, the conduction bands have minima at Γ (one valley), at Γ (one valley, shared by 2 bands, 0.02 eV higher) and at Γ (one valley, 0.18 eV higher)."], "on_the_method": {"known_error": "In our only tests with gaps over 1 eV in r²SCAN, on three oxides and TiCoSb, whose gaps reach 2.2 eV, it fell short of all 14 measured coefficients, typically by a third."}}, "run_times": {"this_property": ["r²SCAN+SOC single point with band energies, 3 runs (14 atoms, 4×4×4 k-mesh): from 8 s (bands at 16 k-points) to 18 s (bands at 84 k-points) on 16 vCPUs (AMD EPYC), summing to 42 s.", "BoltzTraP2, band interpolation and Boltzmann transport (14 atoms, 16 bands, 137 irreducible k-points): 6 s on 4 vCPUs (AMD EPYC).", "BoltzTraP2, band interpolation and search for valleys (14 atoms, 16 bands, 137 irreducible k-points): 3 s on 4 vCPUs (AMD EPYC).", "Together these used 12 vCPU-minutes."]}}